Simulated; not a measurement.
{"formula": "Mn2Ni9Sn", "space_group": "P4/mmm", "property": "Bader charges", "method": {"name": "r²SCAN, with Bader's analysis of the density", "program": "our DFT code", "known_error": "In our tests on over 100 crystals, our DFT code's and VASP's mean charges of an element differed by 0.01 e in the median, and by about 0.3 e at most, in perchlorates, where our DFT code's match a calculation with all the electrons."}, "notes": ["A Bader charge is not an oxidation state: in a salt it's usually smaller, and in an alloy it also counts how the atoms share the space.", "Our own script averages the atoms' charges, and gives any maximum of the density on a bond between two like atoms of a non-metal or metalloid to those atoms.", "Electrons between the atoms, as in an electride, count as an atom's unless the density has a maximum there.", "The values leave out spin–orbit coupling.", "The remaining notes are on the crystal's structure and ground state.", "r²SCAN can give a metal moments that are too large, or that the real one lacks, and can choose the wrong order."], "structure": {"cell": {"a": 3.609, "c": 10.738}, "sites": [["Mn", "2g", 0, 0, 0.3387], ["Ni", "1c", 0.5, 0.5, 0], ["Ni", "2e", 0, 0.5, 0.5], ["Ni", "2h", 0.5, 0.5, 0.3367], ["Ni", "4i", 0, 0.5, 0.1767], ["Sn", "1a", 0, 0, 0]], "relaxed_in": "r²SCAN", "starting_structure": "a calculated one from the Alexandria database"}, "values": {"mean_charges_e": {"Mn": 0.68, "Ni": -0.21, "Sn": 0.55}, "mean_basin_volumes_Å3": {"Mn": 10.2, "Ni": 11.7, "Sn": 14.6}}, "ground_state": {"method": "r²SCAN", "program": "our DFT code", "energy_above_hull_meV_per_atom": 15, "magnetic_order": "ferromagnetic"}, "run_times": {"this_property": ["Our DFT code, r²SCAN single point with Bader charges (12 atoms, 588 k-points, spin-polarised): 81 s on 16 vCPUs (Intel Xeon)."]}}